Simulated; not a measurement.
{"formula": "PrRu2P2", "space_group": "I4/mmm", "property": "surface energy and work function", "of": {"face": "(1 0 1)", "termination": "P, with Ru at 0.41 Å beneath it as cut"}, "method": {"name": "r²SCAN on a slab", "program": "our DFT code", "known_error": "In our r²SCAN tests, work functions were 0.2 eV too low on average and up to 0.7 (37 faces of 16 crystals), and five elements' mean surface energies within 21% of measurement; compounds' are untested."}, "notes": ["The surface stress is rough: in our test on one face of a metal, it went from 0.8 to 1.9 N/m with the mesh and the thickness.", "The cut breaks 17.4 Pr–P (3.22 Å), 8.7 Pr–Ru (3.34 Å), 8.7 Ru–P (2.32 Å) and 8.7 Ru–Ru (2.85 Å) bonds per nm², for the two new faces together.", "The slab is bare and stoichiometric. A learned potential (PET-OMat) chose its cut and starting positions, from which r²SCAN relaxed it. A reconstruction may have been missed, and no other thickness was tried.", "The remaining notes are on the crystal's structure and ground state.", "Pr is calculated as trivalent, with its 4f electrons held in the core, so their moment and levels are left out. Its PAW file is pslibrary's, regenerated with an added f projector that was set by agreement with VASP."], "structure": {"cell": {"a": 4.025, "c": 10.658}, "sites": [["Pr", "2a", 0, 0, 0], ["Ru", "4d", 0, 0.5, 0.25], ["P", "4e", 0, 0, 0.3582]], "relaxed_in": "r²SCAN", "starting_structure": "a calculated one from the Materials Project", "slab": {"atoms": 20, "thickness_A": 15.1, "surface_cell": {"a": 4.03, "b": 6.04, "gamma": 109.5}}}, "values": {"surface_energy_J_per_m2": 1.65, "work_function_eV": 4.68, "tensile_surface_stress_averaged_over_directions_N_per_m": 2.0, "outer_atoms_move_out_from_slab_middle_A": {"P": -0.04}}, "ground_state": {"method": "r²SCAN", "program": "our DFT code", "energy_above_hull_meV_per_atom": 0, "magnetic_order_without_4f_moments": "none"}, "run_times": {"this_property": ["The learned potential PET-OMat, first guess at the structure, which DFT may not use (5 atoms): 10 s on 4 vCPUs (Intel Xeon).", "The learned potential PET-OMat, screening and relaxations of candidate slabs, 3 runs (at most 112 atoms): from 32 s (1 face) to 90 s (12 faces) on 16 vCPUs, summing to 2.6 min.", "Our DFT code, r²SCAN relaxation in a fixed cell, 4 runs (cell with vacuum): from 57 s (15 atoms, 81 k-points, 5 steps) to 1.7 min (30 atoms, 45 k-points, 10 steps) on 16 vCPUs (Intel Xeon), summing to 4.9 min.", "Our DFT code, r²SCAN single point, 4 runs: from 42 s (5 atoms, 2,548 k-points) to 69 s (5 atoms, 2,450 k-points) on 4 vCPUs (Intel Xeon), summing to 3.9 min.", "Our DFT code, r²SCAN single point, 4 runs: from 30 s (20 atoms, 196 k-points, cell with vacuum) to 1.7 min (30 atoms, 98 k-points, cell with vacuum) on 16 vCPUs, summing to 4.7 min.", "Together these used 3.5 vCPU-hours.", "These runs were for 4 cuts of its faces together."]}}